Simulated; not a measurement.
{"formula": "NbNi4Ru", "space_group": "F-43m", "property": "magnetocrystalline anisotropy and orbital moments", "method": {"name": "r²SCAN with spin–orbit coupling, by second variation with a local stand-in for r²SCAN's exchange–correlation kernel in the spins' response", "program": "dft", "known_error": "We haven't tested its orbital moments against measurements."}, "notes": ["Orbital moments are means over a site's atoms, within atomic spheres, in second variation, and positive where parallel to the atom's spin.", "The finest k-mesh has 512 points, with 52 empty bands and a smearing of 0.1 eV.", "The remaining notes are on the crystal's structure and ground state.", "r²SCAN can give a metal moments that are too large, or that the real one lacks, and can choose the wrong order."], "caution": "The crystal's structure or ground state is in some doubt; see the notes after the results.", "structure": {"cell": {"a": 6.609}, "sites": [["Nb", "4a", 0, 0, 0], ["Ni", "16e", 0.6242, 0.6242, 0.6242], ["Ru", "4c", 0.25, 0.25, 0.25]], "relaxed_in": "r²SCAN", "starting_structure": "a calculated one from the Alexandria database"}, "values": {"anisotropy_constant_MJ_per_m3": null, "spin_magnetisation_T": 0.33, "orbital_moments_μB": {"spins along a": {"Ni": 0.022, "Ru": 0.024}}}, "ground_state": {"method": "r²SCAN", "program": "dft", "energy_above_hull_meV_per_atom": 27, "magnetic_order": "ferromagnetic"}, "notes_on_the_results": {"notes": ["Spin–orbit coupling is added to the collinear state by second variation. In r²SCAN the spin moments within atomic spheres are Nb −0.18, Ni 0.46, Ru 0.70 μB.", "The crystal and its order are cubic, so to second order in the coupling no direction is favoured. The fourth-order constant that is left isn't calculated. In a metal it is usually some hundredths of a MJ/m³, but can be much more where an atom has a large orbital moment.", "The remaining notes are on the crystal's structure and ground state.", "The ground state leaves out spin–orbit coupling, which is strong on Ru, and can change or remove the moments, and with them the order and any gap."]}, "run_times": {"this_property": ["r²SCAN single point with force-theorem magnetic anisotropy (6 atoms, 8×8×8 k-mesh, spin-polarised): 29 s on 4 vCPUs (AMD EPYC)."]}}